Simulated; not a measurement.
{"formula": "Ce2N2H", "space_group": "P-3m1", "property": "band gap", "method": {"name": "HSE06, without phonons or spin–orbit coupling", "program": "dft", "known_error": "In our tests HSE06 and r²SCAN disagreed on which magnets are half-metals, as on Co₂MnSi and Co₂FeSi, and we have no test of one spin's gap against measurement."}, "notes": ["HSE06 exaggerates a metal's splitting of the spins, and can make a half-metal of one that really has no such gap, or no moments.", "The calculation keeps the crystal's symmetry, so it could miss a gap that needs orbitals or charges to order, or atoms to pair.", "The remaining notes are on the crystal's structure and ground state.", "r²SCAN leaves the 4f electron of trivalent Ce at the Fermi level, which can make an insulator a metal. A partly filled 4f shell has several states in r²SCAN, and a calculation can end in one that is up to 0.1 eV per atom above the lowest.", "r²SCAN can give a metal moments that are too large, or that the real one lacks, and can choose the wrong order."], "caution": "Some of these results are doubtful; see the notes after them.", "values": {"band_gap_eV": 0.0, "gap_of_one_spin_eV": 2.89, "sizes_of_the_largest_moments_within_atomic_spheres_μB": {"Ce": 0.52}}, "structure": {"cell": {"a": 3.986, "c": 5.632}, "sites": [["Ce", "2d", "1/3", "2/3", 0.2602], ["N", "2d", "1/3", "2/3", 0.6699], ["H", "1a", 0, 0, 0]], "relaxed_in": "r²SCAN", "starting_structure": "a calculated one, made by putting other elements into a structure from the Materials Project or the Crystallography Open Database and relaxing it with the learned potential PET-OMat"}, "ground_state": {"method": "r²SCAN", "program": "dft", "energy_above_hull_meV_per_atom": 15, "band_gap_eV": 0.0, "magnetic_order": "ferromagnetic", "kind_of_order_is_decided_in_this_method": false}, "notes_on_the_results": {"notes": ["The bands touch, cross or nearly do, so any gap is under 0.05 eV.", "The band edges aren't followed once the gap has closed, so how far the bands overlap or have crossed is unknown.", "It is a half-metal in HSE06: the minority spin has a gap of 2.89 eV, with the Fermi level about 1.1 eV above the gap's lower edge.", "HSE06's state is the lower of two that were found with the d or f orbitals filled differently, by 10 meV per atom.", "In r²SCAN it is a half-metal too.", "The remaining notes are on the crystal's structure and ground state.", "The magnetic order is undecided, since the lowest states are too close to rank with confidence."]}, "run_times": {"this_property": ["HSE06 single point with band energies, 3 runs (5 atoms, 240 k-points, spin-polarised): from 3.8 min (bands at 5 k-points) to 6.6 min (bands at 20 k-points) on 16 vCPUs (Intel Xeon), summing to 14 min.", "PBEsol+U single point, 2 runs (5 atoms, 36 k-points, spin-polarised): 8 to 10 s each on 4 vCPUs (Intel Xeon).", "PBEsol+U search for the lowest filling of the orbitals (5 atoms, 36 k-points, spin-polarised, light settings): 61 s on 4 vCPUs (Intel Xeon).", "Together these used 4.0 vCPU-hours."]}}